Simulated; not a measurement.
{"material": "amorphous Sc₀.₈Al₀.₂O₁.₅ on 4H-SiC", "family": "amorphous insulators on GaN and silicon carbide", "design": {"channel": "4H-SiC", "host": "Sc", "guest": "Al", "share": 0.2, "nitrogen": 0}, "what": "one cell of amorphous Sc₀.₈Al₀.₂O₁.₅", "formula": "Al9Sc35O66", "method": "Quenched from the melt with the learned potential PET-MAD, which also gave the vibrations, and relaxed with its cell in r²SCAN (our DFT code). The gap with vibrations is from one snapshot, so its difference from the gap at rest is noisy. A gap is at Γ. It passes over one filled level for every 20 anions, and up to as many empty ones that are spread over fewer than ten atoms. Our DFT code is version 0.2.0, and VASP is version 6.6.1, in our patched build r10. PET-MAD gives forces in two ways, as the gradient of its energy and by a quicker direct prediction, which needn't agree with it. This cell was quenched with the gradient, and the glasses in the method's own check against measurements with the direct forces. The optical permittivity is from r²SCAN in VASP.", "check_against_measurements": {"summary": "Barriers for holes were compared with 18 photoemission values from three groups, mostly of simple oxides on GaN. A change of insulator within one group's values was 0.63 eV off, against 1.03 eV for predicting no change, but among the metal oxides alone it was hardly better than predicting no change. Barriers for electrons failed the same check (1.6 eV off, no better than no change), and oxynitrides, the interface's own dipole and the other properties are unchecked.", "properties": {"barrier for holes": {"bar": "missed, with an error in a change of 0.63 eV, where 0.5 was allowed and predicting no change gives 1.03", "least_change_taken_as_resolved": "0.65 eV"}}, "failed": {"barrier for electrons": "an error in a change of 1.63 eV, against a bar of 0.50 and 1.60 for predicting no change"}}, "known_limit": "Against 12 measured cases on GaN and SiC, ten of this method's conduction edges were within about 0.8 eV, as often high as low. MgO's was about 3 eV too low, and that of an oxide of Al and Ti 1.5 eV too high. So a change in the barrier for electrons between insulators was no better than predicting none.", "caveats": ["By our own rule, a cell is partly crystallised if its cations' strongest Bragg peak is over half a perfect crystal's. Glassy ones have 0.15 to 0.4 of it, and some lie between.", "The hybrid's gaps of these glasses can miss those of real films by about 2 eV either way. Silica's is 9.9 eV against a measured 8.9 (Afanas'ev and Stesmans, 2000), and MgO's barriers on GaN are 2.3 eV for holes and 0.1 for electrons, against a measured 1.2 and 2.8 (Supardan and colleagues, 2019)."], "quench_ps": 13.8, "partly_crystallised": false, "density_g_cm3": 3.652, "optical_permittivity_zz": 4.016, "gap_ev": {"r2scan": 4.402, "hse06": 5.573, "dielectric_dependent_pbe0": 6.319, "dielectric_dependent_pbe0_with_vibrations": 5.798}, "cations": {"Al": {"anions_around": 4.889, "median_bond_angstrom": 1.854}, "Sc": {"anions_around": 5.914, "median_bond_angstrom": 2.111}}, "largest_force_left_ev_angstrom": 0.034, "structure_from_learned_potential": {"lattice_angstrom": [[10.944, 0.0, 0.0], [0.0, 10.944, 0.0], [0.0, 0.0, 10.944]], "sites_fractional": [["Al", 0.4226, 0.9072, 0.4836], ["O", 0.3667, 0.4347, 0.7978], ["O", 0.6723, 0.1314, 0.3511], ["Al", 0.6978, 0.8997, 0.0811], ["O", 0.6983, 0.5057, 0.9175], ["O", 0.6933, 0.5904, 0.4506], ["O", 0.0296, 0.3493, 0.9062], ["Sc", 0.4486, 0.203, 0.4527], ["O", 0.3258, 0.7928, 0.8425], ["O", 0.6159, 0.9027, 0.2237], ["O", 0.0242, 0.787, 0.8783], ["O", 0.0883, 0.3559, 0.6564], ["O", 0.9974, 0.1584, 0.5533], ["O", 0.8142, 0.3268, 0.3622], ["Sc", 0.3552, 0.6097, 0.8755], ["Al", 0.2897, 0.7914, 0.6669], ["Sc", 0.8927, 0.7386, 0.9942], ["O", 0.4846, 0.2264, 0.6517], ["Al", 0.3779, 0.0911, 0.6908], ["Sc", 0.9367, 0.2581, 0.7079], ["O", 0.1679, 0.0014, 0.0262], ["Al", 0.339, 0.6147, 0.159], ["Sc", 0.2735, 0.1, 0.162], ["O", 0.1427, 0.0267, 0.2662], ["Sc", 0.6669, 0.9541, 0.3972], ["O", 0.8796, 0.4862, 0.5699], ["O", 0.7835, 0.7953, 0.3707], ["O", 0.5276, 0.3064, 0.1995], ["O", 0.9131, 0.7728, 0.5921], ["Sc", 0.5443, 0.6426, 0.5571], ["Sc", 0.6291, 0.7024, 0.3013], ["O", 0.7592, 0.2418, 0.5999], ["O", 0.3607, 0.6383, 0.647], ["O", 0.8172, 0.697, 0.8144], ["Sc", 0.1707, 0.825, 0.9688], ["Sc", 0.9319, 0.9014, 0.4421], ["O", 0.2334, 0.4355, 0.4509], ["Sc", 0.0413, 0.4332, 0.4963], ["O", 0.9965, 0.1038, 0.7974], ["O", 0.8992, 0.0319, 0.3147], ["O", 0.5073, 0.047, 0.7903], ["Sc", 0.6508, 0.0994, 0.6577], ["Al", 0.6738, 0.6156, 0.7929], ["O", 0.4197, 0.0171, 0.0972], ["O", 0.8146, 0.3398, 0.1163], ["Al", 0.5047, 0.4484, 0.3065], ["Sc", 0.9448, 0.3838, 0.236], ["Sc", 0.5053, 0.8507, 0.8135], ["Sc", 0.7858, 0.8498, 0.6998], ["O", 0.8016, 0.2604, 0.8445], ["Sc", 0.1114, 0.4893, 0.986], ["O", 0.1238, 0.4489, 0.176], ["O", 0.2979, 0.2229, 0.3153], ["Sc", 0.2242, 0.4702, 0.6812], ["Sc", 0.8706, 0.6465, 0.4561], ["Sc", 0.8403, 0.095, 0.9278], ["O", 0.976, 0.1405, 0.0472], ["Sc", 0.2829, 0.6138, 0.4522], ["O", 0.7245, 0.732, 0.0967], ["O", 0.3935, 0.9164, 0.651], ["O", 0.7785, 0.988, 0.5452], ["O", 0.5471, 0.8066, 0.4475], ["O", 0.1033, 0.9652, 0.4865], ["O", 0.5834, 0.8995, 0.9675], ["O", 0.4248, 0.5279, 0.0306], ["O", 0.5168, 0.2697, 0.934], ["O", 0.2919, 0.121, 0.545], ["O", 0.371, 0.941, 0.3237], ["O", 0.1408, 0.8441, 0.6916], ["O", 0.161, 0.5728, 0.8179], ["O", 0.9604, 0.5378, 0.3345], ["O", 0.748, 0.0044, 0.786], ["Sc", 0.1142, 0.0299, 0.669], ["O", 0.4546, 0.7338, 0.1656], ["Sc", 0.9951, 0.9912, 0.1478], ["Sc", 0.6012, 0.6037, 0.0449], ["Sc", 0.4133, 0.347, 0.0638], ["O", 0.2428, 0.1036, 0.7824], ["O", 0.85, 0.9248, 0.031], ["Sc", 0.1471, 0.1394, 0.4223], ["Sc", 0.7186, 0.4105, 0.5135], ["O", 0.5448, 0.3595, 0.4383], ["O", 0.4578, 0.5854, 0.4037], ["O", 0.6093, 0.5378, 0.2173], ["O", 0.2588, 0.2457, 0.0477], ["O", 0.2362, 0.6775, 0.2799], ["O", 0.2919, 0.7989, 0.4936], ["O", 0.6204, 0.5048, 0.6778], ["Sc", 0.033, 0.6952, 0.7171], ["Sc", 0.1247, 0.1664, 0.9303], ["O", 0.6914, 0.0976, 0.0638], ["O", 0.5275, 0.0385, 0.5072], ["Sc", 0.8454, 0.3994, 0.9537], ["O", 0.5365, 0.6681, 0.8733], ["Sc", 0.5346, 0.0857, 0.9686], ["O", 0.2294, 0.6487, 0.0379], ["Sc", 0.8407, 0.163, 0.441], ["Sc", 0.0626, 0.6467, 0.2161], ["Sc", 0.526, 0.3598, 0.7743], ["Al", 0.4577, 0.8935, 0.1941], ["O", 0.3523, 0.4592, 0.233], ["O", 0.6266, 0.7622, 0.6864], ["O", 0.0413, 0.8019, 0.1165], ["O", 0.0694, 0.299, 0.3496], ["Al", 0.2209, 0.3727, 0.296], ["O", 0.0274, 0.7672, 0.3602], ["O", 0.9548, 0.563, 0.043], ["Sc", 0.6904, 0.2304, 0.2018], ["Sc", 0.1884, 0.8623, 0.3543], ["O", 0.1188, 0.5959, 0.5733]]}, "structure_after_r2scan": {"lattice_angstrom": [[11.097, -0.086, 0.012], [-0.086, 10.846, -0.166], [0.012, -0.166, 10.853]], "sites_fractional": [["Al", 0.4227, 0.9076, 0.4812], ["O", 0.3658, 0.4342, 0.7863], ["O", 0.686, 0.128, 0.3506], ["Al", 0.6978, 0.902, 0.083], ["O", 0.6835, 0.4985, 0.9107], ["O", 0.6928, 0.5923, 0.4452], ["O", 0.0227, 0.3467, 0.8983], ["Sc", 0.4446, 0.2052, 0.4611], ["O", 0.3259, 0.7934, 0.8425], ["O", 0.6136, 0.9029, 0.2245], ["O", 0.0175, 0.7791, 0.8753], ["O", 0.0825, 0.3613, 0.6498], ["O", 0.9993, 0.1525, 0.5587], ["O", 0.8186, 0.3286, 0.361], ["Sc", 0.3506, 0.6082, 0.8709], ["Al", 0.2915, 0.7927, 0.6665], ["Sc", 0.8892, 0.7376, 0.9961], ["O", 0.4903, 0.2278, 0.6562], ["Al", 0.3831, 0.0929, 0.6964], ["Sc", 0.9447, 0.2549, 0.7173], ["O", 0.167, 0.9975, 0.0266], ["Al", 0.3347, 0.612, 0.1551], ["Sc", 0.2774, 0.0948, 0.1661], ["O", 0.1474, 0.0222, 0.2685], ["Sc", 0.666, 0.9546, 0.4018], ["O", 0.8806, 0.5026, 0.5663], ["O", 0.7827, 0.8008, 0.3705], ["O", 0.5232, 0.2997, 0.2], ["O", 0.9134, 0.7775, 0.5947], ["Sc", 0.5451, 0.6428, 0.5549], ["Sc", 0.6305, 0.7028, 0.2982], ["O", 0.7653, 0.2494, 0.6017], ["O", 0.3616, 0.6401, 0.6431], ["O", 0.8048, 0.699, 0.8217], ["Sc", 0.1663, 0.8201, 0.9623], ["Sc", 0.9336, 0.9067, 0.448], ["O", 0.2326, 0.4341, 0.4512], ["Sc", 0.0371, 0.44, 0.4918], ["O", 0.0019, 0.0992, 0.8034], ["O", 0.9138, 0.0352, 0.3206], ["O", 0.5126, 0.0476, 0.792], ["Sc", 0.6602, 0.1054, 0.6653], ["Al", 0.6671, 0.6168, 0.792], ["O", 0.4218, 0.0147, 0.096], ["O", 0.813, 0.3381, 0.1126], ["Al", 0.5023, 0.4458, 0.3056], ["Sc", 0.9491, 0.3754, 0.2292], ["Sc", 0.5043, 0.8509, 0.8126], ["Sc", 0.7865, 0.8499, 0.7076], ["O", 0.8012, 0.256, 0.8466], ["Sc", 0.1063, 0.4888, 0.9779], ["O", 0.123, 0.4457, 0.1711], ["O", 0.2968, 0.2224, 0.3195], ["Sc", 0.2264, 0.4672, 0.6693], ["Sc", 0.8689, 0.6514, 0.4488], ["Sc", 0.8431, 0.0989, 0.9384], ["O", 0.9814, 0.1436, 0.0583], ["Sc", 0.2862, 0.6136, 0.4474], ["O", 0.7199, 0.7311, 0.0978], ["O", 0.3943, 0.9196, 0.6506], ["O", 0.7772, 0.9926, 0.5496], ["O", 0.5454, 0.8062, 0.4464], ["O", 0.108, 0.9637, 0.4904], ["O", 0.5874, 0.899, 0.9667], ["O", 0.4169, 0.5246, 0.0252], ["O", 0.5137, 0.2694, 0.9339], ["O", 0.2923, 0.1254, 0.5516], ["O", 0.3702, 0.9393, 0.3219], ["O", 0.1456, 0.8441, 0.6977], ["O", 0.1619, 0.5711, 0.8119], ["O", 0.9608, 0.5361, 0.3289], ["O", 0.751, 0.0088, 0.7925], ["Sc", 0.1215, 0.0298, 0.6728], ["O", 0.4524, 0.7303, 0.1609], ["Sc", 0.9987, 0.9893, 0.1521], ["Sc", 0.5913, 0.6053, 0.0425], ["Sc", 0.4108, 0.3442, 0.0657], ["O", 0.2488, 0.1052, 0.7888], ["O", 0.8501, 0.9251, 0.0359], ["Sc", 0.1465, 0.1396, 0.4259], ["Sc", 0.7204, 0.4146, 0.5149], ["O", 0.5481, 0.3593, 0.4363], ["O", 0.458, 0.5833, 0.4018], ["O", 0.603, 0.5344, 0.2115], ["O", 0.2578, 0.242, 0.0554], ["O", 0.2339, 0.676, 0.2775], ["O", 0.2919, 0.7992, 0.4928], ["O", 0.6203, 0.5063, 0.6714], ["Sc", 0.0357, 0.6936, 0.7084], ["Sc", 0.128, 0.1604, 0.9379], ["O", 0.6943, 0.0981, 0.0695], ["O", 0.526, 0.0423, 0.5031], ["Sc", 0.8371, 0.405, 0.9527], ["O", 0.5305, 0.6662, 0.87], ["Sc", 0.5403, 0.087, 0.9723], ["O", 0.2255, 0.6469, 0.0355], ["Sc", 0.8453, 0.1665, 0.4432], ["Sc", 0.0618, 0.6444, 0.2128], ["Sc", 0.5275, 0.3671, 0.7806], ["Al", 0.4583, 0.892, 0.1921], ["O", 0.3498, 0.4576, 0.232], ["O", 0.6261, 0.7647, 0.6868], ["O", 0.0398, 0.7991, 0.1137], ["O", 0.0693, 0.2964, 0.3482], ["Al", 0.2192, 0.369, 0.293], ["O", 0.0234, 0.769, 0.3583], ["O", 0.951, 0.5599, 0.0383], ["Sc", 0.6901, 0.2371, 0.2102], ["Sc", 0.1874, 0.8601, 0.356], ["O", 0.1232, 0.5996, 0.567]]}, "run_times": ["r²SCAN and HSE06 on the channel's crystal in our DFT code (8 atoms): 8 s on 16 vCPUs (Intel Xeon).", "melt and quench of the insulator on the channel with PET-MAD, 10 runs (280 atoms): 595 to 3,584 s each on 16 vCPUs (AMD EPYC, Intel Xeon).", "r²SCAN relaxation of the stack in our DFT code, 10 runs (376 atoms): 177 to 753 s each on 16 vCPUs (AMD EPYC, Intel Xeon).", "melt, quench and vibrations of the glass with PET-MAD, on its energy's gradient, 6 runs (110 atoms): 2,398 to 2,670 s each on 4 vCPUs (Intel Xeon).", "r²SCAN relaxation of the glass in our DFT code, 6 runs (110 atoms): 68 to 309 s each on 16 vCPUs (AMD EPYC, Intel Xeon).", "levels of the glass in our DFT code, once with HSE06 and twice with dielectric-dependent PBE0, 6 runs (110 atoms): 219 to 771 s each on 16 vCPUs (AMD EPYC, Intel Xeon)."]}